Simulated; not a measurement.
{"formula": "Zn2SeS", "space_group": "R3m", "property": "Seebeck coefficient against doping and temperature", "of": {"carriers": "electrons"}, "method": {"name": "Boltzmann equation at a constant relaxation time, on HSE06's bands with spin–orbit coupling, as our own script fitted them to its levels and r²SCAN's", "program": "The DFT code and BoltzTraP2 26.3.1"}, "notes": ["BoltzTraP2 interpolated the bands from 136 k-points that symmetry leaves distinct, and misses further points near the edges by about 1 meV.", "Each mass is that of one parabolic band with as many electrons and the same conductivity or Seebeck coefficient.", "The values without an axis are for grains of all orientations side by side.", "While one sign of carrier conducts, the coefficient depends on how the relaxation time changes with energy, and not on its length. The second set of values has scattering in proportion to the density of states, which in doped crystals missed measurements by more, nearly always falling short, and sometimes had the wrong sign.", "The highest power factor is sought among the dopings of 10¹⁷ to 10²¹ per cm³ that give the coefficient the carriers' own sign, and leave the Fermi level within 0.5 eV of the gap.", "Doping only moves the Fermi level in the static crystal's bands, which is crude at 10²¹ per cm³. Phonon drag and polarons are left out, and whether the crystal can be so doped or so heated isn't calculated.", "The remaining notes are on the crystal's structure and ground state.", "The gap in r²SCAN is typically 20 to 30% too narrow, by our tests."], "caution": "Some of these results are doubtful; see the notes after them.", "values": {"net_doping_per_cm3": [1e+18, 1e+19, 1e+20, 1e+21], "seebeck_coefficient_microvolt_per_K": {"300 K": [-270, -104, -27, null], "600 K": [-360, -175, -54, null], "900 K": [-415, -225, -80, null]}, "seebeck_coefficient_with_scattering_by_density_of_states_microvolt_per_K": {"300 K": [-221, -69, -10, null], "600 K": [-307, -128, -22, null], "900 K": [-358, -171, -36, null]}, "seebeck_coefficient_by_axis_microvolt_per_K": {"a": {"300 K": [-270, -104, -27, null], "600 K": [-360, -176, -55, null], "900 K": [-416, -225, -81, null]}, "c": {"300 K": [-270, -104, -27, null], "600 K": [-360, -175, -53, null], "900 K": [-415, -224, -79, null]}}, "conductivity_over_relaxation_time_1e18_per_ohm_m_s": {"300 K": [0.16, 1.5, 12, null], "600 K": [0.15, 1.4, 12, null], "900 K": [0.14, 1.4, 11, null]}, "conductivity_over_relaxation_time_by_axis_1e18_per_ohm_m_s": {"a": {"300 K": [0.16, 1.5, 12, null], "600 K": [0.15, 1.4, 12, null], "900 K": [0.14, 1.4, 11, null]}, "c": {"300 K": [0.16, 1.5, 12, null], "600 K": [0.15, 1.4, 11, null], "900 K": [0.14, 1.4, 11, null]}}, "fermi_level_above_the_conduction_band_bottom_eV": {"300 K": [-0.01, 0.09, 0.39, null], "600 K": [-0.08, 0.06, 0.38, null], "900 K": [-0.18, 0.02, 0.37, null]}, "conductivity_mass_in_electron_masses": {"300 K": [0.18, 0.19, 0.24, null], "600 K": [0.19, 0.2, 0.24, null], "900 K": [0.2, 0.21, 0.25, null]}, "seebeck_mass_in_electron_masses": {"300 K": [0.17, 0.18, 0.2, null], "600 K": [0.18, 0.18, 0.2, null], "900 K": [0.18, 0.18, 0.2, null]}, "highest_power_factor_over_relaxation_time_1e10_W_per_m_K2_s": {"300 K": 1.7, "600 K": 4.6, "900 K": 8.2}, "doping_at_that_power_factor_per_cm3": {"300 K": 6e+18, "600 K": 2e+19, "900 K": 3e+19}, "seebeck_coefficient_at_that_power_factor_microvolt_per_K": {"300 K": -132, "600 K": -136, "900 K": -137}, "gap_of_these_bands_eV": 2.49}, "structure": {"cell": {"a": 3.908, "c": 19.163}, "sites": [["Zn", "3a", 0, 0, 0], ["Zn", "3a", 0, 0, 0.4926], ["Se", "3a", 0, 0, 0.6207], ["S", "3a", 0, 0, 0.1216]], "relaxed_in": "r²SCAN", "starting_structure": "a calculated one from the Materials Project"}, "ground_state": {"method": "r²SCAN", "program": "dft", "energy_above_hull_meV_per_atom": 13, "magnetic_order": "none"}, "notes_on_the_results": {"notes": ["The bands are r²SCAN's, corrected by a fit to HSE06's own levels at 58 k-points. Near the edges the fit misses a point that is left out of it by about 1 meV, on average.", "The bands have a gap of 2.49 eV, against a gap of 1.93 eV in r²SCAN with spin–orbit coupling.", "Within 0.3 eV of their bottom, the conduction bands have minima at Γ (one valley).", "A null Seebeck coefficient at one doping is where the Fermi level would lie over 0.5 eV beyond the gap, which wasn't calculated."], "on_the_method": {"known_error": "In our only tests with gaps over 1 eV in r²SCAN, on three oxides and TiCoSb, whose gaps reach 2.2 eV, it fell short of all 14 measured coefficients, typically by a third."}}, "run_times": {"this_property": ["r²SCAN+SOC single point with band energies, 5 runs (4 atoms, 108 k-points): from 10 s (bands at 3 k-points) to 25 s (bands at 67 k-points) on 4 vCPUs (AMD EPYC), summing to 87 s.", "Gaussian-process model of a hybrid's correction to the bands, 3 runs: 1 to 2 s each on 4 vCPUs, summing to 4 s.", "HSE06+SOC single point with band energies, 2 runs (4 atoms, 64 k-points, light settings): 43 s (bands at 28 k-points) and 44 s (bands at 20 k-points) on 16 vCPUs (AMD EPYC).", "BoltzTraP2, band interpolation and Boltzmann transport (4 atoms, 8 bands, 136 irreducible k-points): 14 s on 4 vCPUs (Intel Xeon).", "BoltzTraP2, band interpolation and search for valleys (4 atoms, 8 bands, 136 irreducible k-points): 18 s on 4 vCPUs (Intel Xeon).", "Together these used 31 vCPU-minutes."]}}